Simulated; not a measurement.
{"series": "A molecule parts over two of the surface's atoms (the proton's relay: none; the surface: bare tetragonal SrTiO₃(001), SrO-ended; the atoms to which its halves are drawn: Sr and O)", "what_changes": "the etchant", "about": "These values are gathered from the members' own records, and the series may have further members that aren't given here. A pair of members is compared in the methods that have both. The methods disagree on it if two put it in opposite orders, each by more than any stated margin, and it's otherwise too close to tell if one is within that margin. Signs are counted likewise. A percentage is null where the mean size is within the margin. Agreement between methods doesn't show that they're right.", "quantities": [{"quantity": "the largest rise on the whole way from the reactants to the products, any desorption included, in eV", "methods_and_checks": ["Plane-wave PAW DFT on slabs in the DFT code, with no zero-point terms. A learned potential proposed the structures, r²SCAN+rVV10 converged them, and any other method is a single point on those. This sort of step hasn't been checked against measurements. Where 17 saddles from the same search were set against experiments, mostly for small molecules on silicon and metals, r²SCAN+rVV10's energy from the gas was off by 0.38 eV on average (70% of their mean size), and too low in 16. RPBE has no dispersion term, so can put a state that dispersion binds, as it does a large adsorbed molecule, far too high. The methods' agreement is therefore also counted without it."], "members": [{"member": "HBr", "note": "No saddle was found. Its own record lists a doubt.", "r²SCAN+rVV10": 0.0}, {"member": "HCl", "note": "No saddle was found. Its own record lists a doubt.", "r²SCAN+rVV10": 0.0}, {"member": "HF", "note": "No saddle was found. Its own record lists a doubt.", "r²SCAN+rVV10": 0.0}]}, {"quantity": "the reaction energy, in eV", "methods_and_checks": ["Plane-wave PAW DFT on slabs in the DFT code, with no zero-point terms. A learned potential proposed the structures, r²SCAN+rVV10 converged them, and any other method is a single point on those. This sort of step hasn't been checked against measurements. Where 17 saddles from the same search were set against experiments, mostly for small molecules on silicon and metals, r²SCAN+rVV10's energy from the gas was off by 0.38 eV on average (70% of their mean size), and too low in 16. RPBE has no dispersion term, so can put a state that dispersion binds, as it does a large adsorbed molecule, far too high. The methods' agreement is therefore also counted without it."], "members": [{"member": "HBr", "note": "Its own record lists a doubt. Its path ends as Br (on 2 Sr) + H (on 1 O).", "r²SCAN+rVV10": -2.87, "HSE06-D3(BJ)": -3.05, "rev-vdW-DF2": -2.61, "RPBE": -2.41, "ωB97M-V": -2.9}, {"member": "HCl", "note": "Its own record lists a doubt. Its path ends as Cl (on 2 Sr) + H (on 1 O).", "r²SCAN+rVV10": -2.7, "HSE06-D3(BJ)": -2.83, "rev-vdW-DF2": -2.48, "RPBE": -2.27, "ωB97M-V": -2.73}, {"member": "HF", "note": "Its own record lists a doubt. Its path ends as F (on 2 Sr) + H (on 1 O).", "r²SCAN+rVV10": -2.31, "HSE06-D3(BJ)": -2.26, "rev-vdW-DF2": -2.16, "RPBE": -1.94, "ωB97M-V": -2.27}], "agreement": {"margin": 0.03, "all methods but RPBE": {"on_each_member's_sign": {"agree": 3, "disagree": 0}, "on_each_pair's_order": {"agree": 3, "disagree": 0}}, "all methods": {"on_each_member's_sign": {"agree": 3, "disagree": 0}, "on_each_pair's_order": {"agree": 3, "disagree": 0}}, "HSE06-D3(BJ) against r²SCAN+rVV10": {"on_each_member's_sign": {"agree": 3, "disagree": 0}, "on_each_pair's_order": {"agree": 3, "disagree": 0}, "mean_difference": -0.0867, "mean_absolute_difference_as_percent_of_the_mean_size": 4.6, "mean_absolute_difference_in_changes_between_members_as_percent_of_their_mean_size": 41.1}, "rev-vdW-DF2 against r²SCAN+rVV10": {"on_each_member's_sign": {"agree": 3, "disagree": 0}, "on_each_pair's_order": {"agree": 3, "disagree": 0}, "mean_difference": 0.21, "mean_absolute_difference_as_percent_of_the_mean_size": 8.0, "mean_absolute_difference_in_changes_between_members_as_percent_of_their_mean_size": 19.6}, "ωB97M-V against r²SCAN+rVV10": {"on_each_member's_sign": {"agree": 3, "disagree": 0}, "on_each_pair's_order": {"agree": 3, "disagree": 0}, "mean_difference": -0.00667, "mean_absolute_difference_as_percent_of_the_mean_size": 1.3, "mean_absolute_difference_in_changes_between_members_as_percent_of_their_mean_size": 12.5}, "RPBE against r²SCAN+rVV10": {"on_each_member's_sign": {"agree": 3, "disagree": 0}, "on_each_pair's_order": {"agree": 3, "disagree": 0}, "mean_difference": 0.42, "mean_absolute_difference_as_percent_of_the_mean_size": 16.0, "mean_absolute_difference_in_changes_between_members_as_percent_of_their_mean_size": 16.1}}}]}